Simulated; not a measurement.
{"material": "amorphous Ti₀.₉Mg₀.₁O₁.₉ on InP", "family": "amorphous insulators on silicon, germanium and other cubic channels", "design": {"channel": "InP", "host": "Ti", "guest": "Mg", "share": 0.1, "nitrogen": 0}, "what": "one periodic stack of amorphous Ti₀.₉Mg₀.₁O₁.₉ and InP(001), with two interfaces", "formula": "In48Mg5Ti45O107P40", "method": "A stack is periodic, with two abrupt interfaces on InP(001), and has no native oxide, interlayer, hydrogen or fixed charge. Both of the channel's faces end in In. The insulator has just enough extra anions to take the electrons of the faces' cut bonds. The insulator was melted and quenched between the faces by the learned potential PET-MAD, with every mass set to 25 u, under restraints that keep the channel whole, its back bonds free of anions, the anions apart and the film unpolarised. Then r²SCAN relaxed it for up to about eight steps at one k-point, with the channel's inner planes held, and lined up the two sides by the potentials at their atoms. The insulator's edges are medians over 6 cells of the glass alone, which PET-MAD quenched and r²SCAN relaxed. They are from PBE0 with 1/ε∞ of exact exchange, in one snapshot of PET-MAD's zero-point and 300 K vibrations. The channel's edges are HSE06's at r²SCAN's lattice, with the valence edge raised as spin–orbit coupling raises r²SCAN's. The code is our DFT code, but for the channel's lattice and spin–orbit shift and the glass's ε∞, which are VASP's.", "check_against_measurements": {"summary": "This method failed its check, against internal photoemission from one group on 12 channels and photoemission from seven groups on silicon. Between channels, a change in the insulator's conduction edge over the channel's valence edge was 0.68 eV off (root mean square), where 0.5 was allowed and predicting no change gives 0.70. A change of insulator was 0.69 eV off for electrons, against 0.64, and 0.87 for holes, against 0.92. Without silica, both were about twice as far off as predicting no change. Against internal photoemission, the conduction edges of insulators other than silica lay 0.5 eV too low on silicon, on average, and 0.5 eV too high on germanium. Barriers for holes were 0.7 eV too high on average, and Al₂O₃'s and HfO₂'s on silicon 0.9 to 2.3 eV too high. Nine of the alloy channels weren't compared, SiGe among them. The channel's gap, which the barrier for electrons subtracts, is unchecked, as are the density, the permittivity and the bonds.", "properties": {}}, "caveats": ["The potential feels no long-range field, and it sets where the ions near the interface end up, and so the interface's dipole. Melting eight pairs again in r²SCAN moved their mean barriers by up to 0.7 eV, and the standard errors leave that out.", "A stack has a gap if r²SCAN gives it over 0.3 eV at its one k-point. The others are averaged in, and the mean is unsound if they are the majority.", "By our own rule, a cell is partly crystallised if its cations' strongest Bragg peak is over half a perfect crystal's. Glassy ones have 0.15 to 0.4 of it, and some lie between.", "The hybrid's gaps of these glasses can miss those of real films by about 2 eV either way. Silica's is 9.9 eV against a measured 8.9 (Afanas'ev and Stesmans, 2000)."], "this_stack": {"electron_barrier_ev": 1.171, "hole_barrier_ev": 2.149, "r2scan_gap_at_one_k_point_ev": 1.716}, "mean_of_all_stacks": {"electron_barrier_ev": 1.153, "hole_barrier_ev": 2.168, "percent_with_a_gap": 100.0}, "partly_crystallised": false, "strongest_bragg_peak_of_the_cations": 0.241, "mean_atom_of_the_channel_faces": {"bonds_to_insulator_anions": 2.625, "bonds_to_insulator_cations": 0.312, "bonds_along_the_face": 0.0, "share_with_under_four_bonds": 0.0}, "largest_force_left_ev_angstrom": 0.102, "quench_ps": 14.1, "structure_from_learned_potential": {"lattice_angstrom": [[11.81, 0.0, 0.0], [0.0, 11.81, 0.0], [0.0, 0.0, 31.703]], "sites_fractional": [["In", 0.0227, 0.009, 0.4693], ["In", 0.2754, 0.261, 0.4617], ["In", 0.0166, 0.5131, 0.4545], ["In", 0.2615, 0.7257, 0.4729], ["In", 0.4778, 0.9823, 0.4585], ["In", 0.7973, 0.3036, 0.472], ["In", 0.5114, 0.5014, 0.4646], ["In", 0.7679, 0.7363, 0.4687], ["P", 0.1398, 0.3769, 0.4162], ["P", 0.3828, 0.1283, 0.4143], ["P", 0.1412, 0.8743, 0.4231], ["P", 0.3837, 0.6246, 0.4189], ["P", 0.6399, 0.3754, 0.4213], ["P", 0.8813, 0.1348, 0.4279], ["P", 0.6368, 0.873, 0.4237], ["P", 0.8789, 0.6305, 0.4126], ["In", 0.0025, 0.2508, 0.3742], ["In", 0.2495, 0.0001, 0.3723], ["In", 0.0104, 0.7627, 0.3733], ["In", 0.2577, 0.5065, 0.371], ["In", 0.5111, 0.257, 0.3721], ["In", 0.7551, 0.0065, 0.3763], ["In", 0.507, 0.7552, 0.3737], ["In", 0.7511, 0.502, 0.3711], ["P", 0.125, 0.125, 0.3259], ["P", 0.375, 0.375, 0.3259], ["P", 0.125, 0.625, 0.3259], ["P", 0.375, 0.875, 0.3259], ["P", 0.625, 0.125, 0.3259], ["P", 0.875, 0.375, 0.3259], ["P", 0.625, 0.625, 0.3259], ["P", 0.875, 0.875, 0.3259], ["In", 0.0, 0.0, 0.2794], ["In", 0.25, 0.25, 0.2794], ["In", 0.0, 0.5, 0.2794], ["In", 0.25, 0.75, 0.2794], ["In", 0.5, 0.0, 0.2794], ["In", 0.75, 0.25, 0.2794], ["In", 0.5, 0.5, 0.2794], ["In", 0.75, 0.75, 0.2794], ["P", 0.125, 0.375, 0.2328], ["P", 0.375, 0.125, 0.2328], ["P", 0.125, 0.875, 0.2328], ["P", 0.375, 0.625, 0.2328], ["P", 0.625, 0.375, 0.2328], ["P", 0.875, 0.125, 0.2328], ["P", 0.625, 0.875, 0.2328], ["P", 0.875, 0.625, 0.2328], ["In", 0.0, 0.25, 0.1863], ["In", 0.25, 0.0, 0.1863], ["In", 0.0, 0.75, 0.1863], ["In", 0.25, 0.5, 0.1863], ["In", 0.5, 0.25, 0.1863], ["In", 0.75, 0.0, 0.1863], ["In", 0.5, 0.75, 0.1863], ["In", 0.75, 0.5, 0.1863], ["P", 0.125, 0.125, 0.1397], ["P", 0.375, 0.375, 0.1397], ["P", 0.125, 0.625, 0.1397], ["P", 0.375, 0.875, 0.1397], ["P", 0.625, 0.125, 0.1397], ["P", 0.875, 0.375, 0.1397], ["P", 0.625, 0.625, 0.1397], ["P", 0.875, 0.875, 0.1397], ["In", 0.999, 0.9973, 0.0926], ["In", 0.2449, 0.254, 0.0947], ["In", 0.0072, 0.4976, 0.0943], ["In", 0.2556, 0.7439, 0.0898], ["In", 0.5049, 0.995, 0.0912], ["In", 0.7467, 0.2509, 0.0942], ["In", 0.4974, 0.5036, 0.0906], ["In", 0.7451, 0.7563, 0.0922], ["P", 0.1231, 0.3735, 0.0466], ["P", 0.3623, 0.1172, 0.0534], ["P", 0.1135, 0.8562, 0.0457], ["P", 0.3855, 0.6241, 0.0351], ["P", 0.6198, 0.3688, 0.0441], ["P", 0.8715, 0.1291, 0.0495], ["P", 0.6316, 0.8781, 0.0392], ["P", 0.8808, 0.6276, 0.0521], ["In", 0.997, 0.2388, 0.997], ["In", 0.2202, 0.0048, 0.0067], ["In", 0.9704, 0.7497, 0.9937], ["In", 0.2614, 0.471, 0.9965], ["In", 0.4771, 0.2393, 0.0055], ["In", 0.771, 0.0095, 0.9931], ["In", 0.5391, 0.734, 0.9854], ["In", 0.769, 0.4904, 0.0093], ["O", 0.3273, 0.2846, 0.7779], ["O", 0.6353, 0.6293, 0.491], ["O", 0.1535, 0.7231, 0.7872], ["Mg", 0.5885, 0.2318, 0.8594], ["Ti", 0.4404, 0.6343, 0.8079], ["O", 0.1347, 0.3702, 0.8184], ["O", 0.3157, 0.2329, 0.5374], ["Ti", 0.384, 0.3191, 0.9076], ["Ti", 0.3224, 0.6425, 0.5831], ["O", 0.8614, 0.8824, 0.5849], ["O", 0.3226, 0.7341, 0.9294], ["Ti", 0.6108, 0.5638, 0.6362], ["Ti", 0.9716, 0.0056, 0.9301], ["O", 0.3782, 0.3303, 0.685], ["Ti", 0.4013, 0.0699, 0.8525], ["O", 0.5561, 0.428, 0.6262], ["O", 0.681, 0.7258, 0.6226], ["O", 0.8624, 0.2265, 0.7797], ["O", 0.0944, 0.6536, 0.486], ["O", 0.0476, 0.0021, 0.6289], ["O", 0.7472, 0.4882, 0.7609], ["O", 0.9057, 0.1239, 0.9559], ["Ti", 0.65, 0.4616, 0.7177], ["Ti", 0.227, 0.8685, 0.9132], ["Mg", 0.5293, 0.8109, 0.6167], ["O", 0.0729, 0.8488, 0.7157], ["O", 0.6972, 0.6387, 0.9778], ["Ti", 0.2471, 0.6109, 0.9013], ["Ti", 0.4049, 0.3641, 0.5458], ["Mg", 0.8576, 0.4856, 0.546], ["O", 0.3603, 0.5746, 0.6663], ["O", 0.1194, 0.1654, 0.8007], ["O", 0.3343, 0.9432, 0.9621], ["O", 0.067, 0.1175, 0.8947], ["O", 0.4469, 0.0966, 0.7099], ["Ti", 0.9171, 0.8492, 0.7225], ["O", 0.5233, 0.4809, 0.5342], ["O", 0.7006, 0.534, 0.5783], ["O", 0.7548, 0.3142, 0.6157], ["O", 0.4867, 0.0367, 0.5198], ["O", 0.1754, 0.6232, 0.6063], ["O", 0.7277, 0.7073, 0.7901], ["O", 0.3726, 0.4928, 0.9008], ["O", 0.5448, 0.0932, 0.9767], ["O", 0.3653, 0.9225, 0.8835], ["Ti", 0.0731, 0.4388, 0.7203], ["O", 0.2901, 0.7402, 0.7181], ["O", 0.1612, 0.4119, 0.6427], ["Ti", 0.1447, 0.7201, 0.7292], ["O", 0.374, 0.5348, 0.7742], ["Ti", 0.0052, 0.4569, 0.9361], ["O", 0.9142, 0.699, 0.7378], ["O", 0.5221, 0.2653, 0.5632], ["O", 0.0445, 0.2833, 0.73], ["Ti", 0.3692, 0.3968, 0.745], ["Ti", 0.0902, 0.0483, 0.8455], ["O", 0.9308, 0.96, 0.8774], ["Ti", 0.0484, 0.1124, 0.6688], ["Ti", 0.0535, 0.5729, 0.6353], ["O", 0.9201, 0.8478, 0.4855], ["Ti", 0.8252, 0.7773, 0.6259], ["O", 0.2268, 0.4388, 0.7238], ["O", 0.8914, 0.4085, 0.9731], ["O", 0.8832, 0.5505, 0.8275], ["Ti", 0.5277, 0.0574, 0.7562], ["Ti", 0.632, 0.8229, 0.7942], ["O", 0.9631, 0.4386, 0.6726], ["O", 0.9635, 0.4256, 0.8816], ["O", 0.8347, 0.9024, 0.7659], ["O", 0.543, 0.7968, 0.8445], ["O", 0.546, 0.0584, 0.8826], ["O", 0.0712, 0.8095, 0.5585], ["Ti", 0.4318, 0.8796, 0.5453], ["O", 0.1603, 0.1403, 0.4856], ["O", 0.3661, 0.1527, 0.9241], ["O", 0.1394, 0.7391, 0.8994], ["O", 0.3788, 0.3884, 0.4872], ["Ti", 0.7244, 0.2832, 0.7759], ["O", 0.0104, 0.5026, 0.7677], ["O", 0.626, 0.1662, 0.7771], ["Ti", 0.3497, 0.1745, 0.6757], ["O", 0.0837, 0.334, 0.9478], ["O", 0.7359, 0.3456, 0.5317], ["Ti", 0.4319, 0.104, 0.5706], ["Ti", 0.6479, 0.3642, 0.5781], ["O", 0.9611, 0.2319, 0.6461], ["O", 0.8698, 0.6488, 0.5253], ["O", 0.7416, 0.3158, 0.7112], ["Ti", 0.5396, 0.5147, 0.8924], ["Ti", 0.7712, 0.6487, 0.9267], ["Ti", 0.4361, 0.6939, 0.7071], ["O", 0.1438, 0.1436, 0.9842], ["O", 0.9804, 0.0636, 0.717], ["O", 0.9546, 0.7782, 0.8273], ["O", 0.6037, 0.9263, 0.7527], ["Mg", 0.8005, 0.4366, 0.8606], ["O", 0.7074, 0.3234, 0.8315], ["O", 0.7328, 0.0043, 0.9284], ["O", 0.4897, 0.9744, 0.5936], ["Ti", 0.9969, 0.1648, 0.7624], ["O", 0.5547, 0.787, 0.5465], ["Ti", 0.1012, 0.7542, 0.839], ["Ti", 0.9904, 0.7381, 0.5171], ["Ti", 0.2407, 0.2561, 0.8258], ["Ti", 0.0495, 0.3348, 0.6139], ["O", 0.2881, 0.0294, 0.5608], ["Ti", 0.3172, 0.4431, 0.6487], ["O", 0.838, 0.8571, 0.6738], ["O", 0.3711, 0.8609, 0.4907], ["O", 0.9043, 0.8974, 0.9706], ["O", 0.3483, 0.6855, 0.8525], ["O", 0.4218, 0.2298, 0.8494], ["O", 0.2442, 0.31, 0.8839], ["Ti", 0.5937, 0.622, 0.548], ["O", 0.9822, 0.4559, 0.5898], ["O", 0.9228, 0.629, 0.9434], ["O", 0.155, 0.9027, 0.8539], ["O", 0.4839, 0.7955, 0.6749], ["O", 0.5678, 0.5842, 0.6948], ["O", 0.4333, 0.027, 0.7996], ["O", 0.4951, 0.6305, 0.5977], ["O", 0.3885, 0.1682, 0.6229], ["Ti", 0.6646, 0.9188, 0.8934], ["O", 0.1345, 0.5846, 0.8529], ["O", 0.0964, 0.6008, 0.6919], ["O", 0.5259, 0.6548, 0.9204], ["O", 0.3399, 0.4508, 0.5894], ["O", 0.7426, 0.4941, 0.6657], ["O", 0.5022, 0.7255, 0.7663], ["O", 0.9733, 0.029, 0.8043], ["O", 0.3681, 0.3447, 0.9678], ["O", 0.7085, 0.5239, 0.8997], ["O", 0.197, 0.145, 0.6772], ["Ti", 0.1829, 0.1322, 0.5431], ["Ti", 0.8427, 0.6076, 0.7768], ["O", 0.5384, 0.8707, 0.9312], ["Ti", 0.4484, 0.7771, 0.8895], ["O", 0.3152, 0.6357, 0.5286], ["O", 0.5401, 0.5447, 0.8375], ["O", 0.117, 0.9348, 0.9431], ["O", 0.3543, 0.7961, 0.586], ["O", 0.038, 0.0363, 0.5372], ["Ti", 0.8762, 0.9145, 0.8227], ["Mg", 0.1801, 0.2014, 0.9282], ["O", 0.5428, 0.3544, 0.9013], ["O", 0.9384, 0.6715, 0.6263], ["O", 0.1644, 0.5401, 0.9439], ["O", 0.1131, 0.2381, 0.5777], ["Ti", 0.455, 0.0256, 0.9392], ["O", 0.9189, 0.416, 0.4929], ["O", 0.7417, 0.7805, 0.903], ["Ti", 0.0051, 0.936, 0.5796], ["Ti", 0.8248, 0.3592, 0.6645], ["Ti", 0.0401, 0.482, 0.829], ["O", 0.5369, 0.3881, 0.7436], ["O", 0.7177, 0.925, 0.8351], ["O", 0.2487, 0.1014, 0.8495]]}, "structure_after_r2scan": {"lattice_angstrom": [[11.81, 0.0, 0.0], [0.0, 11.81, 0.0], [0.0, 0.0, 31.703]], "sites_fractional": [["In", 0.0103, 0.0043, 0.4702], ["In", 0.263, 0.2539, 0.4624], ["In", 0.0059, 0.5083, 0.4559], ["In", 0.2501, 0.7273, 0.4707], ["In", 0.4713, 0.9806, 0.4597], ["In", 0.7894, 0.2992, 0.471], ["In", 0.5058, 0.5014, 0.465], ["In", 0.7574, 0.7336, 0.4698], ["P", 0.1328, 0.3757, 0.4171], ["P", 0.3772, 0.1262, 0.415], ["P", 0.1325, 0.8734, 0.4234], ["P", 0.3792, 0.6245, 0.4188], ["P", 0.6339, 0.3747, 0.4213], ["P", 0.8747, 0.1315, 0.4273], ["P", 0.6312, 0.8724, 0.4245], ["P", 0.8709, 0.6285, 0.4139], ["In", 0.9991, 0.248, 0.3743], ["In", 0.2462, 0.997, 0.3727], ["In", 0.0053, 0.7576, 0.3736], ["In", 0.2546, 0.5033, 0.3716], ["In", 0.507, 0.2538, 0.3724], ["In", 0.7513, 0.0034, 0.3761], ["In", 0.5042, 0.7532, 0.3738], ["In", 0.7479, 0.4989, 0.371], ["P", 0.125, 0.125, 0.3259], ["P", 0.375, 0.375, 0.3259], ["P", 0.125, 0.625, 0.3259], ["P", 0.375, 0.875, 0.3259], ["P", 0.625, 0.125, 0.3259], ["P", 0.875, 0.375, 0.3259], ["P", 0.625, 0.625, 0.3259], ["P", 0.875, 0.875, 0.3259], ["In", 0.0, 0.0, 0.2794], ["In", 0.25, 0.25, 0.2794], ["In", 0.0, 0.5, 0.2794], ["In", 0.25, 0.75, 0.2794], ["In", 0.5, 0.0, 0.2794], ["In", 0.75, 0.25, 0.2794], ["In", 0.5, 0.5, 0.2794], ["In", 0.75, 0.75, 0.2794], ["P", 0.125, 0.375, 0.2328], ["P", 0.375, 0.125, 0.2328], ["P", 0.125, 0.875, 0.2328], ["P", 0.375, 0.625, 0.2328], ["P", 0.625, 0.375, 0.2328], ["P", 0.875, 0.125, 0.2328], ["P", 0.625, 0.875, 0.2328], ["P", 0.875, 0.625, 0.2328], ["In", 0.0, 0.25, 0.1863], ["In", 0.25, 0.0, 0.1863], ["In", 0.0, 0.75, 0.1863], ["In", 0.25, 0.5, 0.1863], ["In", 0.5, 0.25, 0.1863], ["In", 0.75, 0.0, 0.1863], ["In", 0.5, 0.75, 0.1863], ["In", 0.75, 0.5, 0.1863], ["P", 0.125, 0.125, 0.1397], ["P", 0.375, 0.375, 0.1397], ["P", 0.125, 0.625, 0.1397], ["P", 0.375, 0.875, 0.1397], ["P", 0.625, 0.125, 0.1397], ["P", 0.875, 0.375, 0.1397], ["P", 0.625, 0.625, 0.1397], ["P", 0.875, 0.875, 0.1397], ["In", 0.9987, 0.9974, 0.0927], ["In", 0.2437, 0.2553, 0.0953], ["In", 0.0056, 0.499, 0.094], ["In", 0.2565, 0.7432, 0.0897], ["In", 0.5016, 0.9963, 0.0905], ["In", 0.7455, 0.2519, 0.0942], ["In", 0.4969, 0.504, 0.0903], ["In", 0.744, 0.7571, 0.0919], ["P", 0.1193, 0.3699, 0.0463], ["P", 0.355, 0.1181, 0.0516], ["P", 0.1129, 0.8562, 0.046], ["P", 0.3831, 0.6228, 0.0346], ["P", 0.6189, 0.3694, 0.0435], ["P", 0.8692, 0.1281, 0.0496], ["P", 0.6271, 0.8769, 0.0388], ["P", 0.8843, 0.6341, 0.0512], ["In", 0.9858, 0.2438, 0.9966], ["In", 0.2149, 0.0042, 0.0046], ["In", 0.9731, 0.7586, 0.9917], ["In", 0.2576, 0.4692, 0.9966], ["In", 0.4728, 0.2427, 0.0053], ["In", 0.7647, 0.0099, 0.9944], ["In", 0.5335, 0.7341, 0.9844], ["In", 0.7679, 0.4962, 0.0107], ["O", 0.3169, 0.3024, 0.7848], ["O", 0.627, 0.627, 0.4941], ["O", 0.1465, 0.7026, 0.7848], ["Mg", 0.5881, 0.2231, 0.8678], ["Ti", 0.4472, 0.6358, 0.8064], ["O", 0.0979, 0.3511, 0.8206], ["O", 0.2942, 0.2346, 0.534], ["Ti", 0.3798, 0.3181, 0.9069], ["Ti", 0.3074, 0.6365, 0.5798], ["O", 0.8429, 0.8732, 0.5867], ["O", 0.3195, 0.7289, 0.9272], ["Ti", 0.5961, 0.5579, 0.6395], ["Ti", 0.9803, 0.023, 0.9344], ["O", 0.3403, 0.3215, 0.6893], ["Ti", 0.3965, 0.0706, 0.8531], ["O", 0.5144, 0.4246, 0.6324], ["O", 0.6649, 0.7097, 0.6211], ["O", 0.8597, 0.2223, 0.7833], ["O", 0.083, 0.6514, 0.4857], ["O", 0.0284, 0.9881, 0.63], ["O", 0.7226, 0.4559, 0.7661], ["O", 0.894, 0.1359, 0.9525], ["Ti", 0.635, 0.4412, 0.7167], ["Ti", 0.2255, 0.8612, 0.9113], ["Mg", 0.5111, 0.8023, 0.6167], ["O", 0.0419, 0.8288, 0.7201], ["O", 0.6944, 0.6412, 0.9782], ["Ti", 0.2445, 0.6042, 0.8998], ["Ti", 0.3894, 0.362, 0.5424], ["Mg", 0.8503, 0.4805, 0.5483], ["O", 0.3561, 0.5521, 0.6731], ["O", 0.116, 0.1498, 0.7975], ["O", 0.3312, 0.9394, 0.9618], ["O", 0.063, 0.121, 0.8911], ["O", 0.4313, 0.0939, 0.7099], ["Ti", 0.8879, 0.8182, 0.7259], ["O", 0.5146, 0.4763, 0.5345], ["O", 0.6845, 0.5186, 0.5811], ["O", 0.7303, 0.303, 0.6153], ["O", 0.4743, 0.0339, 0.5216], ["O", 0.1645, 0.6229, 0.6061], ["O", 0.707, 0.6854, 0.7942], ["O", 0.3682, 0.49, 0.9], ["O", 0.5398, 0.0974, 0.9763], ["O", 0.3623, 0.92, 0.8822], ["Ti", 0.0504, 0.437, 0.7223], ["O", 0.2814, 0.7414, 0.7153], ["O", 0.1619, 0.4078, 0.6425], ["Ti", 0.1388, 0.7112, 0.7276], ["O", 0.3803, 0.5485, 0.7678], ["Ti", 0.0063, 0.4586, 0.9383], ["O", 0.8714, 0.6699, 0.7361], ["O", 0.5032, 0.2623, 0.5623], ["O", 0.0321, 0.2803, 0.7303], ["Ti", 0.3452, 0.4042, 0.7446], ["Ti", 0.0857, 0.0402, 0.8438], ["O", 0.9356, 0.9581, 0.8798], ["Ti", 0.0302, 0.1032, 0.668], ["Ti", 0.0454, 0.5666, 0.6346], ["O", 0.908, 0.8434, 0.4875], ["Ti", 0.81, 0.7661, 0.6269], ["O", 0.1986, 0.4456, 0.7356], ["O", 0.8928, 0.4098, 0.9756], ["O", 0.8651, 0.5375, 0.8311], ["Ti", 0.5213, 0.0603, 0.7553], ["Ti", 0.6473, 0.8288, 0.7936], ["O", 0.9505, 0.4313, 0.6717], ["O", 0.9578, 0.4257, 0.8856], ["O", 0.8088, 0.871, 0.7722], ["O", 0.5467, 0.8007, 0.8445], ["O", 0.5408, 0.0561, 0.885], ["O", 0.0571, 0.8048, 0.5596], ["Ti", 0.4232, 0.8764, 0.5454], ["O", 0.1426, 0.1344, 0.4852], ["O", 0.3549, 0.1504, 0.9254], ["O", 0.1387, 0.7313, 0.8958], ["O", 0.3733, 0.385, 0.4843], ["Ti", 0.723, 0.2816, 0.7811], ["O", 0.982, 0.495, 0.7695], ["O", 0.6192, 0.1714, 0.7739], ["Ti", 0.3304, 0.1677, 0.6762], ["O", 0.0872, 0.3349, 0.9496], ["O", 0.7218, 0.3342, 0.5312], ["Ti", 0.415, 0.0999, 0.5723], ["Ti", 0.6327, 0.3565, 0.575], ["O", 0.9473, 0.2264, 0.6465], ["O", 0.8597, 0.6417, 0.5276], ["O", 0.7356, 0.3042, 0.7097], ["Ti", 0.5371, 0.5132, 0.8927], ["Ti", 0.7693, 0.6473, 0.9275], ["Ti", 0.4292, 0.6866, 0.7112], ["O", 0.1059, 0.1151, 0.9745], ["O", 0.9652, 0.0615, 0.717], ["O", 0.9538, 0.7689, 0.8295], ["O", 0.5994, 0.931, 0.7534], ["Mg", 0.7948, 0.4227, 0.8674], ["O", 0.7065, 0.3068, 0.8379], ["O", 0.7239, 0.0029, 0.9307], ["O", 0.4708, 0.9719, 0.5959], ["Ti", 0.9892, 0.16, 0.7617], ["O", 0.5467, 0.7848, 0.5487], ["Ti", 0.1015, 0.7466, 0.8368], ["Ti", 0.9791, 0.7317, 0.5178], ["Ti", 0.2213, 0.2549, 0.8264], ["Ti", 0.0478, 0.3326, 0.6174], ["O", 0.2721, 0.0303, 0.5621], ["Ti", 0.3458, 0.4298, 0.6442], ["O", 0.815, 0.8411, 0.676], ["O", 0.3642, 0.8584, 0.4908], ["O", 0.9081, 0.9129, 0.973], ["O", 0.3504, 0.6842, 0.8498], ["O", 0.425, 0.2276, 0.8538], ["O", 0.2382, 0.3108, 0.8823], ["Ti", 0.5841, 0.6185, 0.551], ["O", 0.978, 0.4519, 0.5912], ["O", 0.9205, 0.6306, 0.9443], ["O", 0.1543, 0.8962, 0.8504], ["O", 0.4778, 0.7792, 0.6751], ["O", 0.5673, 0.5798, 0.6975], ["O", 0.4311, 0.0333, 0.8001], ["O", 0.478, 0.6233, 0.5973], ["O", 0.3722, 0.1777, 0.6231], ["Ti", 0.6587, 0.917, 0.8954], ["O", 0.1312, 0.5719, 0.8517], ["O", 0.0816, 0.5942, 0.6923], ["O", 0.5223, 0.6535, 0.9192], ["O", 0.3248, 0.4541, 0.584], ["O", 0.724, 0.4798, 0.664], ["O", 0.4989, 0.7337, 0.7658], ["O", 0.9661, 0.0145, 0.803], ["O", 0.3602, 0.3422, 0.9674], ["O", 0.7036, 0.5193, 0.9029], ["O", 0.1794, 0.1323, 0.6771], ["Ti", 0.1651, 0.1293, 0.5432], ["Ti", 0.8147, 0.5822, 0.7797], ["O", 0.5316, 0.868, 0.9317], ["Ti", 0.4479, 0.7765, 0.887], ["O", 0.2997, 0.6337, 0.5254], ["O", 0.5379, 0.5376, 0.8373], ["O", 0.115, 0.9173, 0.9418], ["O", 0.3438, 0.7911, 0.5845], ["O", 0.0211, 0.0318, 0.5382], ["Ti", 0.8775, 0.9084, 0.8291], ["Mg", 0.1744, 0.2018, 0.9264], ["O", 0.5387, 0.3536, 0.9054], ["O", 0.9257, 0.6643, 0.6269], ["O", 0.1621, 0.5415, 0.9444], ["O", 0.1021, 0.2291, 0.5808], ["Ti", 0.45, 0.0259, 0.9398], ["O", 0.9072, 0.4114, 0.4945], ["O", 0.7396, 0.7801, 0.9046], ["Ti", 0.986, 0.929, 0.5799], ["Ti", 0.8127, 0.3444, 0.6625], ["Ti", 0.0238, 0.4776, 0.8301], ["O", 0.5122, 0.3791, 0.736], ["O", 0.7182, 0.9275, 0.8382], ["O", 0.2438, 0.1016, 0.8494]]}, "definitions": "The barrier for holes is the channel's valence edge less the insulator's, and that for electrons is the insulator's conduction edge less the channel's. By our own rule, the glass's valence edge passes over one filled level for every 20 anions, which in oxides usually puts it 0.2 to 0.7 eV under the highest, and with nitrogen can put it further. Its conduction edge passes over up to as many empty levels that are spread over fewer than ten atoms.", "run_times": ["r²SCAN and HSE06 on the channel's crystal in our DFT code (8 atoms): 28 s on 16 vCPUs (AMD EPYC).", "melt, quench and vibrations of the glass with PET-MAD, 6 runs (107 atoms): 1,479 to 1,655 s each on 4 vCPUs (Intel Xeon).", "r²SCAN relaxation of the glass in our DFT code, 6 runs (107 atoms): 259 to 1,138 s each on 16 vCPUs (Intel Xeon).", "levels of the glass in our DFT code, once with HSE06 and twice with dielectric-dependent PBE0, 6 runs (107 atoms): 349 to 669 s each on 16 vCPUs (AMD EPYC, Intel Xeon).", "melt and quench of the insulator on the channel with PET-MAD, 10 runs (245 atoms): 713 to 1,335 s each on 16 vCPUs (AMD EPYC, Intel Xeon).", "r²SCAN relaxation of the stack in our DFT code, 10 runs (245 atoms): 206 to 483 s each on 16 vCPUs (AMD EPYC, Intel Xeon)."]}